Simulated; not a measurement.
{"material": "TiZn₃ on GaN(10-10)", "family": "contacts to nitride semiconductors", "design": {"semiconductor": "GaN", "face": "(10-10)", "contact": "TiZn3"}, "name": "TiZn₃ on GaN(10-10)", "semiconductor": "GaN", "semiconductor_face": "(10-10)", "contact": "TiZn3", "contact_structure": "relaxed from COD 1527931", "contact_space_group": "Pm-3m", "spin": "none, so any magnetic order is left out", "terminating_element": null, "segregated_element": null, "method": "Periodic cells of alternating semiconductor and contact, each with two interfaces and its own orientation of the contact, which takes the strain. The learned potential PET-MAD chose each cell's endings and arrangement. Our DFT code then relaxed all but the semiconductor's middle in r²SCAN (PAW, 480 eV). A barrier joins r²SCAN's Fermi level to the bulk's HSE06 band edges through the electrostatic potential in that middle, with spin–orbit coupling in the valence edge. It and the interface energy are means of the cell's two interfaces. The interface energy is against the bulk semiconductor and the strained contact, whose strain energy is the learned potential's, at the chemical potentials given, which are in the middle of any range that is left free, and against the pure element for any added atoms. That with no reservoir has each cell at the potentials that favour it least, of those that the two crystals allow. A relaxation has settled once its forces are under 0.12 eV/Å and the next step promises under 0.03 eV, or once they are under 0.35 eV/Å and two steps have gained under 0.03 eV.", "check_against_measurements": {"summary": "This method failed its comparison with measurements on such contacts. Against published electron barriers of 13 contacts on GaN and AlN, it was 1.16 eV off (root mean square), though studies of n-type and p-type layers differ by more than that among themselves. Within one study, the difference between two contacts was 1.00 eV off, which is worse than the 0.42 eV of predicting none. AlGaN₂, BN, most compounds and interface energies are unchecked. That comparison came before the search was made to favour stoichiometric faces, and a rerun of most of its cases was still worse than predicting none. The calculated gaps of GaN and AlN are 3.15 and 5.61 eV, against a measured 3.43 (Liu et al., MRS Proceedings) and 6.02 (Physical Review B 82, 075208, 2010). So these values are this method's, and aren't known to be a real contact's.", "properties": {}}, "notes": ["every interface is clean and at 0 K; the search lets the outer 3 to 4 Å of each crystal mix, which for a reactive metal can take up most or all of the contact, as that may be only 11 Å thick", "the search is short and can miss the lowest arrangement, and the barriers have no image lowering or band bending", "the k-mesh is shifted to leave out the zone's centre, so states at a band's very edge aren't sampled; a negative barrier means that the Fermi level lies in the band, and its size is rough", "VASP supplied the band edges' small steps from the k-mesh to the true extrema, and the spin–orbit shift", "in choosing the cells, any more or less N than a stoichiometric face has was priced at whichever end of the semiconductor's range of chemical potentials favours it least"], "caution": "Some of these results are doubtful; see the notes after them.", "electron_barrier_eV": 0.63, "hole_barrier_eV": 2.53, "hse06_band_gap_eV": 3.15, "interface_energy_J_per_m2": 1.14, "interface_energy_with_no_reservoir_J_per_m2": 1.14, "values_are": "means over the cells", "cells_without_a_result": 0, "barrier_standard_error_eV": 0.27, "barrier_standard_error_is": "from the 0.27 eV by which such a contact's cells usually scatter", "chemical_potentials_against_the_elements_eV": {"Ga": -0.65, "N": -0.65, "Ti": -0.45, "Zn": -0.15}, "cells": [{"contact_face": "(111)", "contact_strains_percent": [0.7, -5.3], "area_angstrom2": 49.7, "formula": "Ga48N48Ti12Zn36", "electron_barrier_eV": 0.63, "hole_barrier_eV": 2.53, "interface_energy_J_per_m2": 1.14, "k_mesh": [6, 4, 1], "largest_force_eV_per_angstrom": 0.102, "relaxation_settled": true, "thickest_mixed_layer_angstrom": 1.8, "contact_atoms": 48, "contact_atoms_over_3.6_angstrom_from_the_semiconductors": 26, "structure_from_the_learned_potential": {"lattice_angstrom": [[0.0, 5.194, 0.0], [-9.565, 0.0, 0.0], [-2.924, 0.004, 36.755]], "species": ["Ti", "Zn", "Zn", "Zn", "Zn", "Zn", "Ti", "Zn", "Zn", "Zn", "Zn", "Zn", "Zn", "Zn", "Ti", "Ga", "Ga", "Ga", "Ti", "N", "N", "N", "N", "Ga", "N", "N", "Ga", "Ga", "Ga", "N", "Ga", "Ga", "N", "N", "N", "N", "N", "Ga", "Ga", "Ga", "Ga", "N", "Ga", "N", "Ga", "N", "Ga", "N", "Ga", "N", "Ga", "N", "Ga", "N", "Ga", "N", "Ga", "N", "Ga", "N", "Ga", "N", "Ga", "N", "Ga", "N", "Ga", "N", "Ga", "N", "Ga", "N", "Ga", "N", "Ga", "N", "Ga", "N", "Ga", "N", "Ga", "N", "Ga", "N", "Ga", "N", "Ga", "N", "Ga", "Ga", "Ga", "N", "N", "N", "N", "N", "Ga", "Ga", "N", "Ga", "Ga", "Ga", "N", "N", "Ga", "N", "N", "N", "N", "Ti", "Ga", "Ga", "Ga", "Ti", "Zn", "Zn", "Zn", "Zn", "Zn", "Zn", "Zn", "Ti", "Zn", "Zn", "Zn", "Zn", "Zn", "Ti", "Zn", "Zn", "Ti", "Ti", "Zn", "Zn", "Zn", "Zn", "Zn", "Zn", "Ti", "Ti", "Zn", "Zn", "Zn", "Zn"], "cartesian_positions_angstrom": [[-4.17, 0.348, -15.222], [-8.872, 0.326, -15.01], [-4.124, 2.942, -15.084], [-6.516, 4.22, -14.932], [-1.767, 1.666, -14.91], [-6.526, 1.638, -14.884], [-8.984, 2.918, -14.894], [-1.734, 4.254, -14.866], [-3.311, 4.243, -12.932], [-3.249, 1.674, -12.896], [-7.958, 4.268, -12.807], [-0.702, 0.456, -12.711], [-5.607, 0.36, -12.698], [-7.942, 1.699, -12.658], [-0.993, 3.066, -11.993], [-5.366, 2.9, -11.925], [-1.566, 5.244, -10.236], [-4.791, 5.207, -10.182], [-7.959, 5.223, -10.155], [-1.537, 3.234, -10.144], [-4.84, 3.259, -10.04], [-7.975, 3.402, -9.904], [-3.166, 0.636, -9.297], [-3.197, 2.594, -9.275], [-9.553, 0.667, -9.199], [-6.387, 0.668, -9.185], [-9.546, 2.621, -9.133], [-6.388, 2.63, -9.111], [-3.181, 5.182, -7.398], [-3.183, 3.223, -7.419], [-0.001, 5.187, -7.331], [-6.376, 5.188, -7.32], [-0.014, 3.236, -7.322], [-6.377, 3.24, -7.294], [-4.763, 0.636, -6.462], [-1.606, 0.634, -6.458], [-7.975, 0.64, -6.433], [-1.615, 2.592, -6.434], [-4.761, 2.596, -6.434], [-7.977, 2.596, -6.401], [-4.777, 0.0, -4.598], [-4.776, 3.237, -4.608], [-1.598, -0.001, -4.596], [-1.6, 3.236, -4.609], [-7.972, 0.001, -4.58], [-7.974, 3.242, -4.588], [-6.377, 2.599, -3.682], [-6.377, 0.642, -3.682], [-3.188, 2.599, -3.682], [-3.188, 0.642, -3.682], [0.0, 2.599, -3.682], [0.0, 0.642, -3.682], [-3.188, 0.002, -1.841], [-3.188, 3.239, -1.841], [0.0, 0.002, -1.841], [0.0, 3.239, -1.841], [-6.377, 0.002, -1.841], [-6.377, 3.239, -1.841], [-4.783, 2.599, -0.92], [-4.783, 0.642, -0.92], [-1.594, 2.599, -0.92], [-1.594, 0.642, -0.92], [-7.971, 2.599, -0.92], [-7.971, 0.642, -0.92], [-1.594, 0.002, 0.92], [-1.594, 3.239, 0.92], [-7.971, 0.002, 0.92], [-7.971, 3.239, 0.92], [-4.783, 0.002, 0.92], [-4.783, 3.239, 0.92], [-3.188, 2.599, 1.841], [-3.188, 0.642, 1.841], [0.0, 2.599, 1.841], [0.0, 0.642, 1.841], [-6.377, 2.599, 1.841], [-6.377, 0.642, 1.841], [0.0, 0.002, 3.682], [0.0, 3.239, 3.682], [-6.377, 0.002, 3.682], [-6.377, 3.239, 3.682], [-3.188, 0.002, 3.682], [-3.188, 3.239, 3.682], [-1.6, 2.6, 4.598], [-1.601, 0.642, 4.607], [-7.97, 2.6, 4.58], [-7.969, 0.647, 4.587], [-4.778, 2.599, 4.596], [-4.778, 0.641, 4.609], [-7.965, 5.199, 6.401], [-1.616, 5.199, 6.434], [-4.761, 5.196, 6.435], [-7.967, 3.244, 6.432], [-4.771, 3.238, 6.458], [-1.614, 3.24, 6.462], [0.0, 0.651, 7.292], [-6.364, 0.646, 7.322], [0.0, 2.6, 7.32], [-6.375, 2.599, 7.331], [-3.194, 0.634, 7.419], [-3.196, 2.594, 7.399], [-9.553, 5.238, 9.109], [-6.394, 5.229, 9.135], [-9.556, 3.277, 9.182], [-6.388, 3.274, 9.199], [-3.179, 5.203, 9.277], [-3.211, 3.245, 9.297], [-7.967, 0.819, 9.901], [-1.536, 0.675, 10.041], [-4.838, 0.65, 10.144], [-7.983, 2.638, 10.154], [-1.584, 2.622, 10.179], [-4.808, 2.658, 10.236], [-0.998, 0.314, 11.924], [-5.378, 0.478, 11.999], [-7.998, 4.313, 12.658], [-0.755, 2.967, 12.696], [-5.671, 3.065, 12.707], [-7.971, 1.687, 12.804], [-3.117, 4.277, 12.887], [-3.06, 1.662, 12.921], [-4.632, 1.66, 14.863], [-6.944, 0.326, 14.893], [-9.403, 4.238, 14.888], [-4.602, 4.267, 14.903], [-9.415, 1.629, 14.925], [-2.242, 0.35, 15.069], [-7.059, 2.928, 15.008], [-2.194, 2.951, 15.217], [-0.591, 2.932, 17.32], [-5.389, 0.349, 17.18], [-0.66, 0.334, 17.178], [-5.376, 2.946, 17.142], [-3.041, 4.256, 17.363], [-7.804, 1.629, 17.206], [-3.037, 1.636, 17.364], [-7.812, 4.237, 17.196], [-8.698, 0.333, 19.428], [-3.897, 2.947, 19.567], [-8.632, 2.929, 19.57], [-3.912, 0.35, 19.609], [-1.476, 1.636, 19.557], [-6.251, 4.23, 19.386], [-1.485, 4.227, 19.546], [-6.248, 1.659, 19.387]]}, "structure_relaxed_in_r2scan": {"lattice_angstrom": [[0.0, 5.194, 0.0], [-9.565, 0.0, 0.0], [-2.871, 0.013, 36.684]], "species": ["Ti", "Zn", "Zn", "Zn", "Zn", "Zn", "Ti", "Zn", "Zn", "Zn", "Zn", "Zn", "Zn", "Zn", "Ti", "Ga", "Ga", "Ga", "Ti", "N", "N", "N", "N", "Ga", "N", "N", "Ga", "Ga", "Ga", "N", "Ga", "Ga", "N", "N", "N", "N", "N", "Ga", "Ga", "Ga", "Ga", "N", "Ga", "N", "Ga", "N", "Ga", "N", "Ga", "N", "Ga", "N", "Ga", "N", "Ga", "N", "Ga", "N", "Ga", "N", "Ga", "N", "Ga", "N", "Ga", "N", "Ga", "N", "Ga", "N", "Ga", "N", "Ga", "N", "Ga", "N", "Ga", "N", "Ga", "N", "Ga", "N", "Ga", "N", "Ga", "N", "Ga", "N", "Ga", "Ga", "Ga", "N", "N", "N", "N", "N", "Ga", "Ga", "N", "Ga", "Ga", "Ga", "N", "N", "Ga", "N", "N", "N", "N", "Ti", "Ga", "Ga", "Ga", "Ti", "Zn", "Zn", "Zn", "Zn", "Zn", "Zn", "Zn", "Ti", "Zn", "Zn", "Zn", "Zn", "Zn", "Ti", "Zn", "Zn", "Ti", "Ti", "Zn", "Zn", "Zn", "Zn", "Zn", "Zn", "Ti", "Ti", "Zn", "Zn", "Zn", "Zn"], "cartesian_positions_angstrom": [[-4.194, 0.317, -15.202], [-8.903, 0.312, -14.951], [-4.145, 2.916, -15.045], [-6.553, 4.211, -14.878], [-1.795, 1.642, -14.878], [-6.56, 1.614, -14.854], [-9.028, 2.902, -14.791], [-1.763, 4.228, -14.858], [-3.312, 4.205, -12.924], [-3.281, 1.62, -12.878], [-7.932, 4.175, -12.709], [-0.74, 0.414, -12.732], [-5.576, 0.344, -12.674], [-7.962, 1.61, -12.644], [-1.026, 3.025, -12.002], [-5.333, 2.893, -11.939], [-1.55, 5.261, -10.287], [-4.784, 5.239, -10.233], [-7.954, 5.265, -10.135], [-1.54, 3.24, -10.142], [-4.83, 3.279, -10.032], [-7.966, 3.445, -9.917], [-3.15, 0.647, -9.294], [-3.192, 2.607, -9.277], [-9.546, 0.682, -9.18], [-6.388, 0.696, -9.166], [-9.543, 2.642, -9.148], [-6.377, 2.659, -9.115], [-3.174, 5.194, -7.424], [-3.178, 3.236, -7.406], [0.0, 5.2, -7.334], [-6.371, 5.205, -7.325], [-0.009, 3.25, -7.318], [-6.376, 3.258, -7.284], [-4.755, 0.646, -6.459], [-1.604, 0.644, -6.452], [-7.972, 0.653, -6.424], [-1.613, 2.6, -6.44], [-4.756, 2.605, -6.441], [-7.975, 2.606, -6.406], [-4.775, 0.003, -4.607], [-4.776, 3.24, -4.601], [-1.599, 0.002, -4.604], [-1.598, 3.239, -4.602], [-7.972, 0.003, -4.586], [-7.974, 3.246, -4.581], [-6.377, 2.599, -3.682], [-6.377, 0.642, -3.682], [-3.188, 2.599, -3.682], [-3.188, 0.642, -3.682], [0.0, 2.599, -3.682], [0.0, 0.642, -3.682], [-3.188, 0.002, -1.841], [-3.188, 3.239, -1.841], [0.0, 0.002, -1.841], [0.0, 3.239, -1.841], [-6.377, 0.002, -1.841], [-6.377, 3.239, -1.841], [-4.783, 2.599, -0.92], [-4.783, 0.642, -0.92], [-1.594, 2.599, -0.92], [-1.594, 0.642, -0.92], [-7.971, 2.599, -0.92], [-7.971, 0.642, -0.92], [-1.594, 0.002, 0.92], [-1.594, 3.239, 0.92], [-7.971, 0.002, 0.92], [-7.971, 3.239, 0.92], [-4.783, 0.002, 0.92], [-4.783, 3.239, 0.92], [-3.188, 2.599, 1.841], [-3.188, 0.642, 1.841], [0.0, 2.599, 1.841], [0.0, 0.642, 1.841], [-6.377, 2.599, 1.841], [-6.377, 0.642, 1.841], [0.0, 0.002, 3.682], [0.0, 3.239, 3.682], [-6.377, 0.002, 3.682], [-6.377, 3.239, 3.682], [-3.188, 0.002, 3.682], [-3.188, 3.239, 3.682], [-1.601, 2.601, 4.608], [-1.601, 0.644, 4.602], [-7.97, 2.601, 4.587], [-7.968, 0.649, 4.582], [-4.778, 2.599, 4.604], [-4.779, 0.643, 4.603], [-7.967, 5.205, 6.407], [-1.621, 5.204, 6.443], [-4.764, 5.199, 6.441], [-7.97, 3.252, 6.425], [-4.772, 3.242, 6.454], [-1.622, 3.245, 6.461], [-0.001, 0.663, 7.286], [-6.368, 0.655, 7.32], [-0.005, 2.61, 7.328], [-6.377, 2.606, 7.336], [-3.199, 0.641, 7.408], [-3.202, 2.599, 7.426], [-9.564, 5.259, 9.118], [-6.398, 5.242, 9.151], [-9.553, 3.296, 9.169], [-6.396, 3.282, 9.182], [-3.184, 5.208, 9.28], [-3.226, 3.248, 9.296], [-7.976, 0.852, 9.918], [-1.546, 0.686, 10.035], [-4.836, 0.647, 10.146], [-7.987, 2.671, 10.139], [-1.592, 2.646, 10.236], [-4.826, 2.668, 10.29], [-1.046, 0.303, 11.943], [-5.352, 0.436, 12.006], [-7.983, 4.217, 12.651], [-0.804, 2.948, 12.679], [-5.638, 3.019, 12.737], [-8.012, 1.589, 12.719], [-3.098, 4.227, 12.888], [-3.067, 1.617, 12.931], [-4.618, 1.641, 14.867], [-6.919, 0.315, 14.802], [-9.386, 4.222, 14.862], [-4.587, 4.248, 14.887], [-9.394, 1.624, 14.888], [-2.238, 0.329, 15.055], [-7.044, 2.919, 14.96], [-2.188, 2.924, 15.212], [-0.557, 2.928, 17.296], [-5.368, 0.34, 17.126], [-0.642, 0.331, 17.139], [-5.344, 2.938, 17.137], [-3.021, 4.241, 17.347], [-7.778, 1.626, 17.156], [-3.024, 1.627, 17.345], [-7.782, 4.238, 17.155], [-8.701, 0.333, 19.4], [-3.888, 2.938, 19.57], [-8.615, 2.93, 19.555], [-3.914, 0.343, 19.557], [-1.475, 1.642, 19.54], [-6.233, 4.225, 19.349], [-1.479, 4.224, 19.539], [-6.236, 1.646, 19.347]]}}], "notes_on_the_results": {"notes": ["in its cell the two crystals have mixed, so the interface isn't abrupt: the barrier there is that of the mixed layer found, and not of the contact's own crystal and face, and the interface energy includes the heat of that reaction, as far as this thin cell and short search let it go"]}, "run_times": ["structure search with the learned potential PET-MAD (144 atoms): 714 s on 16 vCPUs (AMD EPYC).", "r²SCAN relaxation in our DFT code (144 atoms): 230 s on 16 vCPUs (Intel Xeon).", "r²SCAN single point in our DFT code (144 atoms): 1,763 s on 16 vCPUs (Intel Xeon)."]}